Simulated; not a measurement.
{"formula": "Sr5CaAl2O8F2", "space_group": "Fmm2", "property": "point defect", "of": {"defect": "Sr vacancy", "site": ["Sr", "8d", 0.1678, 0, 0.3359]}, "method": {"name": "HSE06 supercell at one k-point, with the atoms held where r²SCAN left them after a search in PBEsol, and corrected for its size", "program": "VASP 6.6.1, with our DFT code for the band gap and the permittivities, and pydefect 0.10.1 for the correction", "known_error": "This sort of defect wasn't checked systematically, but donors' levels deeper than 0.1 eV were 0.3 eV from measured ones on average, and anion vacancies' 0.5 eV; it binds localised holes less deeply than our study in r²SCAN, by up to 2 eV in the widest gaps."}, "notes": ["Only the nearest neighbours are listed, so longer bonds may be left out.", "The remaining notes are on the crystal's structure and ground state.", "The gap in r²SCAN is typically 20 to 30% too narrow, by our tests."], "caution": "Some of these results are doubtful; see the notes after them.", "values": {"host_band_gap_eV": 5.99, "stable_charges": [2, 0, -2], "further_charges_may_be_stable": true, "transition_levels": [{"charges": "+2/0", "above_valence_band_eV": 0.04, "below_conduction_band_eV": 5.96}, {"charges": "0/-2", "above_valence_band_eV": 0.9, "below_conduction_band_eV": 5.09}]}, "structure": {"cell": {"a": 9.514, "b": 11.077, "c": 9.41}, "sites": [["Sr", "4a", 0, 0, 0], ["Sr", "8b", 0.25, 0.25, 0.0903], ["Sr", "8d", 0.1678, 0, 0.3359], ["Ca", "4a", 0, 0, 0.6623], ["Al", "8c", 0, 0.2497, 0.3366], ["O", "8c", 0, 0.1471, 0.4831], ["O", "8c", 0, 0.1466, 0.1934], ["O", "16e", 0.1418, 0.1473, 0.8327], ["F", "8d", 0.2441, 0, 0.5872]], "relaxed_in": "r²SCAN", "starting_structure": "a calculated one from the Materials Project"}, "ground_state": {"method": "r²SCAN", "program": "our DFT code", "energy_above_hull_meV_per_atom": 9, "magnetic_order": "none"}, "notes_on_the_results": {"notes": ["Charges from +4 to −2 were calculated, in a supercell of 72 atoms whose images lie 9.5 Å apart. There, at one mean-value k-point, away from Γ, VASP relaxed 48 defect structures with PBEsol, and then, with r²SCAN, the best at each charge that the defect held. A relaxation stops, often at its first step in the second functional, once it is predicted to gain under 4 meV more in the first or 8 meV in the second, and that gain is counted. One that runs out of steps may have up to 50 meV left. The size correction (after Kumagai and Oba) uses a static permittivity of 16.1 to 17.1 by axis. Of three sites it is on the one that is lowest at a charge of −2, by 0.00 and 0.13 eV in PBEsol. Its other charges were started only there, and on another site its levels may differ.", "VASP then ran HSE06 on four of the defect's structures and on the perfect cell, with the atoms held. Those are the states that were stable in r²SCAN or might become so, and the hybrid hasn't tested any other charge. The valence-band top is the perfect cell's highest level, moved by r²SCAN's step from its k-point to the true top, and the gap of 6.0 eV is HSE06's by our DFT code.", "As the Fermi level rises through the gap, the defect's charge goes from +2 to 0, then −2. (+2/0) lies 0.04 eV above the valence-band top and 5.96 eV below the conduction-band bottom. It takes more than one electron at once, and there the charge +1 lies at most 0.04 eV higher (which is what a free hole adds to the charge of 0), so the size of any negative U isn't known. (0/−2) lies 0.90 eV above the valence-band top and 5.09 eV below the conduction-band bottom. It takes more than one electron at once, but there the charge −1 lies 0.04 eV higher, so near that a negative U isn't shown.", "Counting from the valence-band top, the study from r²SCAN's energies, in the same gap, has (0/−1) unsettled at 0.02 eV; (−1/−2) at 1.53 eV. That study's energy at a charge of −1 isn't plain r²SCAN's, whose self-interaction tends to spread a carrier. The trapped hole's energy is taken from its orbital, as calculated in the same structure without that carrier.", "At a charge of −2, its 6 nearest O (at first 2.44 to 2.67 Å away) move about 0.15 Å outwards, and its 2 nearest F (at first 2.48 Å away) move by under 0.05 Å on average. At a charge of 0, its 6 nearest O (at first 2.44 to 2.67 Å away) move by up to 0.6 Å outwards and 0.1 Å inwards, and its 2 nearest F (at first 2.48 Å away) move by under 0.05 Å on average, and two O have formed a bond of 1.52 Å. At a charge of +2, one O atom nearby moves 2.7 Å, into the empty site, and then has 2 O at 1.49 Å.", "At a charge of +2, HSE06 leaves a force of 1.0 eV/Å, net of any in the perfect cell, on an atom, so that state might gain up to some tenths of an eV by relaxing. With self-interaction taken out, the study in r²SCAN traps a hole 1.53 eV from the valence-band top, at a charge of −1. Methods can differ by half an eV or more on such a carrier, even on one structure.", "At a charge of 0 or above, the vacancy's holes can bond the anions around it in many ways. So further starting structures brought those anions together, or moved one towards the empty site. The most promising new structures, if any, were also relaxed in r²SCAN, and count where it finds them clearly lower. A still lower one isn't ruled out. That near the valence-band top, and at so high a charge, (+2/0) may not lie in the gap at all, given the error of the correction for the cell's size.", "The study in r²SCAN has these doubts, which the hybrid hasn't tested. With the Fermi level at the valence-band top, Ca on Sr's site and a distant vacancy of Ca together cost 1.5 eV less, so there this vacancy may turn into such a pair.", "In the study in r²SCAN, the last hole at a charge of +2 is bound hardly more deeply, if at all, than one that traps itself in the perfect crystal, which gains 0.77 eV with its self-interaction avoided. So it may belong or pass to the host, and that charge may not be stable. HSE06 often makes so wide a gap too narrow, by a few tenths of an eV or, in the widest, by over 2 eV, so levels may lie further from one edge or both than is given, and one just inside the true gap may be missed."]}, "run_times": {"this_property": ["Our DFT code, r²SCAN single point (18 atoms, 36 k-points): 14 s on 4 vCPUs (Intel Xeon).", "Our DFT code, HSE06 single point with band energies (18 atoms, 3×3×3 k-mesh, bands at 2 k-points): 69 s on 16 vCPUs (Intel Xeon).", "Our DFT code, r²SCAN single point with band energies (18 atoms, 75 k-points, bands at 4 k-points): 16 s on 4 vCPUs (Intel Xeon).", "Our DFT code, r²SCAN DFPT Γ-point phonons, permittivity and Born charges with their ground state (18 atoms, 36 k-points, further k-points of its own for the field's response): 35 s on 16 vCPUs (AMD EPYC).", "pydefect, finite-size charge corrections, 50 runs: 2 to 3 s each on 4 vCPUs, summing to 2.1 min.", "Its runs, timed or not, include those on the perfect crystal, and the semilocal search for the defect's structures."]}}